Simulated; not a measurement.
{"formula": "C14H10CuN6O4", "space_group": "Cc", "property": "band gap", "method": {"name": "HSE06, without phonons or spin–orbit coupling", "program": "dft", "known_error": "In our tests on nine magnetic oxides of copper, HSE06's gap was always wider than the measured one, by 1.4 eV on average."}, "notes": ["Excitations within a partly filled d shell can absorb light far below this gap.", "The remaining notes are on the crystal's structure and ground state.", "r²SCAN binds monovalent Cu in oxides too weakly against divalent Cu and the metal, by about 0.1 eV for each Cu atom in our test against measurement. So it makes Cu₂O unstable against CuO and Cu, though the real one is stable.", "r²SCAN+rVV10 can choose the wrong magnetic order, or give one to a crystal that really has none."], "caution": "The crystal's structure or ground state is in some doubt; see the notes after the results.", "structure": {"cell": {"a": 14.122, "b": 12.109, "c": 9.25, "beta": 108.4}, "sites": [["Cu", "4a", 0, 0.1281, 0.0005], ["C", "4a", 0.0075, 0.3915, 0.2034], ["C", "4a", 0.0408, 0.039, 0.3153], ["C", "4a", 0.0783, 0.2495, 0.6878], ["C", "4a", 0.1207, 0.3016, 0.591], ["C", "4a", 0.1271, 0.2621, 0.844], ["C", "4a", 0.2081, 0.3661, 0.6452], ["C", "4a", 0.2152, 0.3247, 0.8972], ["C", "4a", 0.2572, 0.3791, 0.799], ["C", "4a", 0.32, 0.0075, 0.1062], ["C", "4a", 0.3326, 0.0954, 0.5463], ["C", "4a", 0.4031, 0.05, 0.2147], ["C", "4a", 0.4239, 0.1524, 0.5932], ["C", "4a", 0.4462, 0.4857, 0.2026], ["C", "4a", 0.4949, 0.0073, 0.7631], ["O", "4a", 0.0715, 0.0015, 0.4491], ["O", "4a", 0.0803, 0.1159, 0.2648], ["O", "4a", 0.4061, 0.4091, 0.2532], ["O", "4a", 0.4153, 0.4784, 0.5683], ["N", "4a", 0.1059, 0.2251, 0.9705], ["N", "4a", 0.1747, 0.2592, 0.0933], ["N", "4a", 0.2403, 0.3188, 0.0516], ["N", "4a", 0.2712, 0.1621, 0.439], ["N", "4a", 0.3181, 0.2529, 0.4193], ["N", "4a", 0.4099, 0.2485, 0.5111], ["H", "4a", 0.01, 0.2027, 0.645], ["H", "4a", 0.0573, 0.4701, 0.8497], ["H", "4a", 0.0781, 0.3481, 0.2378], ["H", "4a", 0.0852, 0.2933, 0.4694], ["H", "4a", 0.197, 0.1494, 0.3727], ["H", "4a", 0.238, 0.4057, 0.5638], ["H", "4a", 0.2489, 0.05, 0.0702], ["H", "4a", 0.3016, 0.3533, 0.1345], ["H", "4a", 0.3228, 0.4302, 0.8429], ["H", "4a", 0.3983, 0.1302, 0.2637]], "relaxed_in": "r²SCAN+rVV10", "starting_structure": "a measured one from the Crystallography Open Database"}, "values": {"band_gap_eV": 3.91, "gap_type": "direct", "valence_top_at": "Γ", "conduction_bottom_at": "Γ", "least_direct_gap_eV": 3.91, "sizes_of_the_largest_moments_within_atomic_spheres_μB": {"Cu": 0.77}}, "ground_state": {"method": "r²SCAN+rVV10", "program": "dft", "energy_above_hull_meV_per_atom": 262, "band_gap_eV": 1.19, "magnetic_order": "ferromagnetic", "kind_of_order_is_decided_in_this_method": false}, "notes_on_the_results": {"notes": ["Both edges belong to the minority spin.", "The remaining notes are on the crystal's structure and ground state.", "The magnetic order is undecided, since the lowest states are too close to rank with confidence."]}, "run_times": {"this_property": ["HSE06 single point with band energies (70 atoms, 12 k-points, bands at 3 k-points, spin-polarised): 95 s on 32 vCPUs (AMD EPYC)."]}}